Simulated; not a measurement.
{"formula": "YIrCuSi2", "space_group": "I-4m2", "property": "relaxed structure and formation energy", "method": {"name": "r²SCAN", "program": "dft", "known_error": "On alloys and other crystals with few anions or none in our tests, it missed measured formation enthalpies by 0.05 eV per atom and volumes by 1.5% on average. Its competing phases and elements may have used any of our builds. Put on one zero, their energies agreed within 0.13 meV per atom in nine of ten, but about one magnetic run in fifty ended in another state."}, "notes": ["A learned potential took the relaxation's first steps, and DFT finished it. No distortion of lower symmetry was looked for, except any that an order of spins or orbitals brings, so the crystal may be unstable against one.", "The values with spin–orbit coupling rest on a further run, with no atom moved. All the others leave it out.", "The hull is built from a list of measured and predicted phases of these elements, in the same method. Most of those were relaxed by a learned potential and then loosely by DFT, which in a few left the potential's cell as it was.", "In our tests the cohesive energies of 22 transition metals missed by 0.4 eV per atom on average, and a compound carries its elements' errors in proportion.", "The states at the Fermi level are averaged over about 0.1 eV.", "The formation energy is relative to hcp Y (ferromagnetic in r²SCAN, unlike the real metal; the moments lower that metal by about 40 meV per Y atom), fcc Ir, fcc Cu and diamond Si.", "Our list of phases has no other structure of this formula, so none was compared."], "values": {"formation_energy_eV_per_atom": -0.83, "energy_above_hull_meV_per_atom": 74, "cohesive_energy_eV_per_atom": 5.73, "band_gap_eV": 0.0, "states_at_fermi_level_per_eV_per_atom": 0.53, "unenhanced_sommerfeld_coefficient_mJ_per_K2_per_mol_of_atoms": 1.26, "density_g_per_cm3": 8.28, "volume_Å3_per_atom": 16.09, "magnetic_order": "none", "formation_energy_with_spin_orbit_eV_per_atom": -0.826, "band_gap_with_spin_orbit_eV": 0.0, "states_at_fermi_level_with_spin_orbit_per_eV_per_atom": 0.49, "dimensions_of_bonding": 3, "is_polar": false, "nearest_neighbours_Å": {"Si–Si": 2.38, "Cu–Si": 2.39, "Ir–Si": 2.39, "Y–Si": 3.09}, "neighbours": {"Y": "8 Si at 3.09 Å, 4 Ir at 3.19 Å and 4 Cu at 3.19 Å", "Ir": "4 Si at 2.39 Å, 4 Cu at 2.85 Å and 4 Y at 3.19 Å", "Cu": "4 Si at 2.39 Å, 4 Ir at 2.85 Å and 4 Y at 3.19 Å", "Si": "1 Si at 2.38 Å, 2 Ir at 2.39 Å, 2 Cu at 2.39 Å and 4 Y at 3.09 Å"}, "lowest_mixture_of_other_formulas": [{"formula": "YCu2Si2", "space_group": "I4/mmm", "share_of_atoms": 0.5, "formation_energy_eV_per_atom": -0.632, "structure_is_from": "the Materials Project"}, {"formula": "YIr2Si2", "space_group": "I4/mmm", "share_of_atoms": 0.5, "formation_energy_eV_per_atom": -1.175, "structure_is_from": "the Materials Project"}], "energy_above_that_mixture_meV_per_atom": 74}, "structure": {"cell": {"a": 4.028, "c": 9.916}, "sites": [["Y", "2a", 0, 0, 0], ["Ir", "2c", 0, 0.5, 0.25], ["Cu", "2d", 0, 0.5, 0.75], ["Si", "4e", 0, 0, 0.3799]], "relaxed_in": "r²SCAN", "before_relaxation": {"source": "a calculated one from the Alexandria database", "space_group": "I-4m2", "cell": {"a": 4.045, "c": 9.991}, "sites": [["Y", "2a", 0, 0, 0], ["Ir", "2c", 0, 0.5, 0.25], ["Cu", "2d", 0, 0.5, 0.75], ["Si", "4e", 0, 0, 0.3811]]}}, "notes_on_the_results": {"notes": ["No lower state came from starting with parallel or opposed spins."]}, "run_times": {"relaxation_and_ground_state": ["The learned potential PET-MAD, first guess at the structure, which DFT may not use (5 atoms): 14 s on 4 vCPUs (AMD EPYC).", "r²SCAN single point, 10 runs: from 6 s (5 atoms, 392 k-points, light settings) to 21 s (10 atoms, 200 k-points, spin-polarised, light settings) on 4 vCPUs, summing to 1.9 min.", "r²SCAN single point (10 atoms, 288 k-points, spin-polarised, light settings): 16 s on 16 vCPUs (AMD EPYC).", "r²SCAN relaxation (5 atoms, 512 k-points, 6 steps): 13 s on 4 vCPUs (AMD EPYC).", "r²SCAN single point with band energies (5 atoms, 576 k-points, bands at 284 k-points): 17 s on 4 vCPUs (Intel Xeon).", "r²SCAN single point with density of states (5 atoms, 243 k-points, 1,944-point k-mesh for the density of states): 13 s on 4 vCPUs (AMD EPYC).", "r²SCAN+SOC single point with density of states (5 atoms, 243 k-points, 1,944-point k-mesh for the density of states): 13 s on 16 vCPUs (AMD EPYC).", "Together these used 19 vCPU-minutes."]}}